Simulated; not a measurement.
{"formula": "Y8PtSe4S3", "space_group": "R-3m", "property": "band gap", "method": {"name": "HSE06, without phonons or spin–orbit coupling, but for the values that name the coupling", "program": "dft", "known_error": "In our tests HSE06 closed several narrow gaps, of up to 0.3 eV, and an optical one of 0.75 eV. A zero can also be false where the real crystal has a lower symmetry."}, "notes": ["The calculation keeps the crystal's symmetry, so it could miss a gap that needs orbitals or charges to order, or atoms to pair."], "values": {"band_gap_eV": 0.0, "band_gap_with_spin_orbit_eV": 0.0}, "structure": {"cell": {"a": 8.04, "c": 19.93}, "sites": [["Y", "6c", 0, 0, 0.2567], ["Y", "18h", 0.164, 0.836, 0.0771], ["Pt", "3a", 0, 0, 0], ["Se", "3b", 0, 0, 0.5], ["Se", "9d", 0.5, 0, 0.5], ["S", "9e", 0.5, 0, 0]], "relaxed_in": "r²SCAN", "starting_structure": "a calculated one from the Alexandria database"}, "ground_state": {"method": "r²SCAN", "program": "dft", "energy_above_hull_meV_per_atom": 7, "band_gap_eV": 0.0, "band_gap_with_spin_orbit_eV": 0.0, "magnetic_order": "none"}, "notes_on_the_results": {"notes": ["When HSE06 is made self-consistent with spin–orbit coupling, there is still no gap."]}, "run_times": {"this_property": ["HSE06 single point with band energies (16 atoms, 50 k-points, bands at 8 k-points): 70 s on 16 vCPUs (AMD EPYC).", "HSE06 single point (16 atoms, 50 k-points): 29 s on 16 vCPUs (AMD EPYC).", "r²SCAN+SOC single point with band energies (16 atoms, 4×4×4 k-mesh, with a search for the band edges over many further k-points): 25 s on 16 vCPUs (AMD EPYC).", "HSE06+SOC single point (16 atoms, 50 k-points): 2.8 min on 32 vCPUs (AMD EPYC).", "Together these used 2.1 vCPU-hours."]}}